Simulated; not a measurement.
{"step": "SiBr2N(CH3)2* → SiBrN(CH3)2* + Br*", "face": "C54-TiSi₂(111)", "about": "Part of a network of reactions for the thermal atomic layer deposition of TiSi2 on itself. The slab was cut from the crystal at rev-vdW-DF2's lattice (a = 4.805, b = 8.267, c = 8.541 Å), and is 6.9 Å thick, with its lowest 42% of atoms held and Si outermost. In rev-vdW-DF2 it had the lowest surface energy of 26 endings of 9 low-index faces that aren't polar, each in its smallest cell, at chemical potentials midway between those of the film's equilibria with its two neighbouring solids. In rev-vdW-DF2's tests of this slab with Cl, CO and an adatom, a finer k-mesh than the energies' moved an energy of adsorption by up to 0.01 eV (1.1%), a wider cell (where the site was the same) by 0.006 eV (0.5%), and more held layers by 0.04 eV (3.5%), where the percentages are of those energies' mean size. The film is taken to be this form of the crystal, though it may grow in another, or be amorphous.", "method": "Plane-wave PAW DFT in our DFT code. rev-vdW-DF2 made the structures and vibrations, from starts that learned potentials proposed, and r²SCAN+rVV10, optB88-vdW and RPBE are single points on those structures. optB88-vdW is close kin to rev-vdW-DF2, so their agreement shows little, and RPBE has no dispersion, so it binds large fragments too weakly. A star marks what is adsorbed. Each fragment is alone in its cell on a clean face, where a film that grows is crowded and rough. Energies are electronic, with no zero-point energy unless they say so. The slab is Ti24Si48, with its lowest 30 atoms held, in a cell of 1.36 nm² by 25 Å, with a dipole correction. Its k-mesh is 2×2 shifted for structures and 3×3 for energies, which are extrapolated from a Gaussian smearing of 0.2 eV. Each energy had a search for lower electronic states. rev-vdW-DF2's also tested for a magnet, and the other methods have spin only where it found one. Wavenumbers are with the slab held still, so by the reduced mass the stretch of a bond to one of its atoms is too low, by up to about half where that atom is much the lighter. Reactants and products are each at their lowest found, and apart, from runs that aren't among those timed here. Atoms count as bonded within 1.22 times the sum of their covalent radii plus 0.1 Å, and hollows of different stacking aren't told apart.", "search": "The learned potential PET-MAD began 18 scans and 40 guesses with the bonds half made, and refined the lowest, which it also tried at 24 other places. Another learned potential climbed from 32 copies of the lowest tops. DFT tried 4 of the lowest paths, and a lower one may exist. Moves between sites and conformers are taken to be faster than the step. One calculator jumped between all these structures, which is the likely cause of any warning on its trajectory's energy.", "known_errors": ["Against 15 barriers of small molecules on Ru, Rh, Ir and NiAl, derived from measurements (three are those of functionals that match molecular beams, one of them RPBE), the mean absolute error was 0.41 eV (46% of the mean size) in rev-vdW-DF2, 0.50 (55%) in r²SCAN+rVV10, 0.35 (39%) in optB88-vdW and 0.16 (18%) in RPBE. On average rev-vdW-DF2 put the 7 from the gas 0.56 eV (77%) too low, the 5 splittings on the surface 0.29 eV (31%) too low and the 3 recombinations 0.28 eV (22%) too high. In rev-vdW-DF2, 29 differences between them of over 0.2 eV (0.87 on average) were 58% off, and 86% had the right sign. So rev-vdW-DF2 missed our pass mark (0.2 eV and 25%, with differences under 50% off and 85% right in sign). RPBE met it. Trends between faces are barely tested. No measured case had a halogen, a precursor or a large ligand, or was on Mo or a silicide.", "A random 162 steps were searched again on PET-MAD alone, about three times as hard and from another seed. In rev-vdW-DF2 its top was over 0.1 eV lower (about 14% of a typical barrier) in 24, and that much higher in 11. Only 10 of the lower ones were converged saddles that lead to the products, and those were at most 0.5 eV lower.", "As a test of the program alone, VASP made r²SCAN+rVV10 single points on the same structures for 1099 steps of smaller fragments without spin. Its barriers differed from our DFT code's by a mean 0.004 eV (0.6% of their mean size), and by at most 0.03."], "outcome": "The top is a saddle that was converged on DFT's forces, with a negative curvature along its mode. DFT relaxations from its two sides gave the structures before and after it. Those could stop at 0.05 eV/Å, so either may be a shelf and no true minimum.", "top_above_the_reactants_eV": {"rev-vdW-DF2": 0.46, "r²SCAN+rVV10": 0.59, "optB88-vdW": 0.44, "RPBE": 0.5, "range": "0.15 eV, 30% of their mean size (0.15 eV without RPBE)"}, "reaction_energy_eV": {"rev-vdW-DF2": 0.17, "r²SCAN+rVV10": 0.2, "optB88-vdW": 0.23, "RPBE": 0.11, "range": "0.12 eV, 68% of their mean size (0.06 eV without RPBE)", "signs": "agree"}, "rates": {"about": "By transition-state theory, at kT/h over the highest in free energy of the top and the two sides, with no tunnelling, diffusion or count of equivalent paths. Where two fragments meet, a constant is per site, and is to be multiplied by both coverages. The adsorbate's atoms vibrate harmonically on a rigid slab, with imaginary modes and those under 50 cm⁻¹ raised to that, which understates the entropy of what is loosely bound.", "°C": [200, 300, 400], "forward": {"rev-vdW-DF2_zero_point_change_to_the_top_eV": -0.02, "rev-vdW-DF2_prefactor_over_the_top_at_300_°C_per_s": "6.4e+12", "log10_rate_constant_per_s": {"rev-vdW-DF2": [8.1, 8.9, 9.5], "r²SCAN+rVV10": [6.8, 7.8, 8.6], "optB88-vdW": [8.3, 9.1, 9.7], "RPBE": [7.7, 8.6, 9.2], "range": [1.5, 1.3, 1.1], "range_without_RPBE": [1.5, 1.3, 1.1]}}, "backward": {"rev-vdW-DF2_zero_point_change_to_the_top_eV": 0.0, "rev-vdW-DF2_prefactor_over_the_top_at_300_°C_per_s": "1.8e+12", "log10_rate_constant_per_s": {"rev-vdW-DF2": [9.2, 9.7, 10.1], "r²SCAN+rVV10": [8.2, 8.9, 9.4], "optB88-vdW": [10.1, 10.4, 10.7], "RPBE": [8.1, 8.8, 9.3], "range": [2.0, 1.6, 1.4], "range_without_RPBE": [1.9, 1.5, 1.3]}}}, "in_rev-vdW-DF2": {"apart": {"SiBr2N(CH3)2*": "N to 1 Si; Si to 1 Si and 1 Ti", "Br*": "Br to 1 Si and 1 Ti", "SiBrN(CH3)2*": "N to 1 Si; Si to 2 Si and 1 Ti"}, "along_the_path": {"before": {"eV_against_the_top_on_the_structures_mesh": -0.44, "parting_Si10–Br12_Å": 2.31, "bonded": "N to 1 Si; Si to 1 Si and 1 Ti"}, "top": {"eV_against_the_top_on_the_structures_mesh": 0.0, "parting_Si10–Br12_Å": 3.03, "bonded": "N to 1 Si; Si to 2 Si and 1 Ti; Br to 1 Si"}, "after": {"eV_against_the_top_on_the_structures_mesh": -0.3, "parting_Si10–Br12_Å": 4.46, "bonded": "N to 1 Si; Si to 2 Si and 1 Ti; Br to 1 Si and 1 Ti"}}, "at_the_top": {"bonds_to_the_slab_Å": {"N5–Si(s)": [2.02], "Si10–Ti(s)": [2.42], "Si10–Si(s)": [2.61, 2.86], "Br12–Si(s)": [2.49]}, "own_bonds_Å": {"C1–N5": 1.48, "N5–C6": 1.48, "N5–Si10": 1.89, "Si10–Br11": 2.27}, "bader_charge_e": -0.84, "bader_charges_e": {"C1": 0.28, "N5": -1.5, "C6": 0.28, "Si10": 1.12, "Br11": -0.64, "Br12": -0.57}, "work_function_eV": {"clean": 4.68, "with_it": 4.4}, "d_band_centre_of_the_bonded_atoms_when_clean_eV": 1.13, "largest_move_of_a_slab_atom_Å": 0.37, "wavenumbers_cm-1": "80i 34 46 51 72 111 120 137 151 181 186 238 261 282 352 405 467 524 874 1008 1067 1097 1138 1209 1383 1409 1420 1427 1439 1448 2921 2932 2997 2998 3012 3037", "structure_Å": "C1 0.00 0.00 2.91; H2 -0.67 -0.87 3.00; H3 -0.56 0.85 2.51; H4 0.39 0.27 3.91; N5 1.12 -0.35 2.01; C6 1.81 -1.57 2.49; H7 2.65 -1.82 1.83; H8 2.19 -1.40 3.51; H9 1.10 -2.41 2.49; Si10 2.23 1.04 1.38; Br11 3.68 1.33 3.11; Br12 0.56 3.44 2.17; Si(s) 0.50 -0.42 0.09; Ti(s) 2.02 1.39 -1.00; Si(s) 3.94 -0.14 -0.58; Si(s) 0.78 3.63 -0.30"}}, "run_times": ["a search for a fragment's poses with the learned potential PET-MAD (84 atoms): 546 s on 16 vCPUs (Intel Xeon).", "a search for a step's saddles with the learned potential PET-MAD (84 atoms): 923 s on 16 vCPUs (Intel Xeon).", "rev-vdW-DF2 search for a saddle and its ends in our DFT code, with the learned potential PET-MAD choosing the steps, 2 runs (84 atoms): 236 to 886 s each on 16 vCPUs (AMD EPYC, Intel Xeon).", "rev-vdW-DF2 relaxation of a slab in our DFT code (72 atoms): 25 s on 16 vCPUs (AMD EPYC).", "rev-vdW-DF2 single point on a slab in our DFT code, with a search for lower electronic states, 3 runs (72 to 84 atoms): 14 to 332 s each on 16 vCPUs (AMD EPYC).", "r²SCAN+rVV10 single point on a slab in our DFT code, with a search for lower electronic states, 2 runs (72 to 84 atoms): 85 to 186 s each on 16 vCPUs (AMD EPYC, Intel Xeon).", "optB88-vdW single point on a slab in our DFT code, with a search for lower electronic states, 2 runs (72 to 84 atoms): 27 to 41 s each on 16 vCPUs (AMD EPYC).", "RPBE single point on a slab in our DFT code, with a search for lower electronic states, 2 runs (72 to 84 atoms): 19 to 152 s each on 16 vCPUs (AMD EPYC, Intel Xeon).", "searches for saddles and their ends with a learned potential, and not DFT (84 atoms): 18 s on one shared H100.", "rev-vdW-DF2 force constants of an adsorbate by finite differences in our DFT code, 2 runs (84 atoms): 578 to 633 s each on 16 vCPUs (AMD EPYC, Intel Xeon)."]}